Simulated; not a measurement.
{"material": "amorphous Al₀.₉La₀.₁O₁.₅ on GaN", "family": "amorphous insulators on GaN and silicon carbide", "design": {"channel": "GaN", "host": "Al", "guest": "La", "share": 0.1, "nitrogen": 0}, "what": "one periodic stack of amorphous Al₀.₉La₀.₁O₁.₅ and GaN(0001), with two interfaces", "formula": "Al45Ga120La5H18N120O84", "method": "Quenched from the melt with the learned potential PET-MAD, and partly relaxed in r²SCAN with the channel's inner planes held. The barriers use this stack's line-up, HSE06 edges for the channel, and dielectric-dependent PBE0 edges for the vibrating glass. The channel is two mirrored halves, whose backs are capped with hydrogen and face each other across a gap.", "check_against_measurements": {"summary": "Barriers for holes were compared with 18 photoemission values from three groups, mostly of simple oxides on GaN. A change of insulator within one group's values was 0.63 eV off, against 1.03 eV for predicting no change, but among the metal oxides alone it was hardly better than predicting no change. Barriers for electrons failed the same check (1.6 eV off, no better than no change), and oxynitrides, the interface's own dipole and the other properties are unchecked.", "properties": {"barrier for holes": {"bar": "missed, with an error in a change of 0.63 eV, where 0.5 was allowed and predicting no change gives 1.03", "least_change_taken_as_resolved": "0.65 eV"}}, "failed": {"barrier for electrons": "an error in a change of 1.63 eV, against a bar of 0.50 and 1.60 for predicting no change"}}, "known_limit": "Against 12 measured cases on GaN and SiC, ten of this method's conduction edges were within about 0.8 eV, as often high as low. MgO's was about 3 eV too low, and that of an oxide of Al and Ti 1.5 eV too high. So a change in the barrier for electrons between insulators was no better than predicting none.", "caveats": ["By our own rule, a cell is partly crystallised if its cations' strongest Bragg peak is over half a perfect crystal's. Glassy ones have 0.15 to 0.4 of it, and some lie between.", "The hybrid's gaps of these glasses can miss those of real films by about 2 eV either way. Silica's is 9.9 eV against a measured 8.9 (Afanas'ev and Stesmans, 2000), and MgO's barriers on GaN are 2.3 eV for holes and 0.1 for electrons, against a measured 1.2 and 2.8 (Supardan and colleagues, 2019)."], "against_photoemission": "This very pair wasn't compared. In the check's Al₂O₃ on GaN, the insulator's conduction edge over the channel's valence edge is 0.13 eV above the median of 3 series of measurements (whose values span 0.8 eV), and the barrier for holes is within 0.1 eV of the median of 2 series of measurements (whose values span 0.8 eV). This design may miss by another amount.", "quench_ps": 13.8, "partly_crystallised": false, "strongest_bragg_peak_of_the_cations": 0.173, "barriers_ev": {"electrons": 2.952, "holes": 0.96}, "r2scan_gap_at_one_k_point_ev": 1.452, "largest_force_left_ev_angstrom": 0.176, "structure_from_learned_potential": {"lattice_angstrom": [[9.567, 5.524, 0.0], [-9.567, 5.524, 0.0], [0.0, 0.0, 47.44]], "sites_fractional": [["Ga", 0.0027, 0.4956, 0.5914], ["Ga", 0.1731, 0.8376, 0.5925], ["Ga", 0.0098, 0.0009, 0.5899], ["Ga", 0.1686, 0.3291, 0.5905], ["Ga", 0.3364, 0.6663, 0.5845], ["Ga", 0.3417, 0.167, 0.5904], ["Ga", 0.5008, 0.5003, 0.5922], ["Ga", 0.6738, 0.8389, 0.5915], ["Ga", 0.4979, 0.9945, 0.5937], ["Ga", 0.6775, 0.3397, 0.5939], ["Ga", 0.8368, 0.6683, 0.5878], ["Ga", 0.8331, 0.1667, 0.5927], ["N", 0.1684, 0.6663, 0.5788], ["N", 0.3401, 0.0007, 0.5773], ["N", 0.1738, 0.1674, 0.5771], ["N", 0.3333, 0.4981, 0.5771], ["N", 0.505, 0.8326, 0.5776], ["N", 0.5094, 0.3375, 0.5791], ["N", 0.6653, 0.6682, 0.5779], ["N", 0.8409, 0.0044, 0.5782], ["N", 0.6652, 0.166, 0.5796], ["N", 0.8406, 0.5017, 0.5774], ["N", 0.0064, 0.8333, 0.5765], ["N", 0.001, 0.3283, 0.5777], ["Ga", 0.1649, 0.6668, 0.5363], ["Ga", 0.3346, 0.0002, 0.5367], ["Ga", 0.1675, 0.1665, 0.5362], ["Ga", 0.3334, 0.4983, 0.5356], ["Ga", 0.5025, 0.8355, 0.5359], ["Ga", 0.5021, 0.3339, 0.5373], ["Ga", 0.6656, 0.667, 0.5366], ["Ga", 0.8348, 0.0014, 0.5368], ["Ga", 0.6661, 0.1669, 0.5378], ["Ga", 0.8336, 0.4992, 0.5364], ["Ga", 0.0014, 0.8337, 0.536], ["Ga", 0.9995, 0.3318, 0.5367], ["N", 0.0, 0.5, 0.5232], ["N", 0.1667, 0.8333, 0.5232], ["N", 0.0, 0.0, 0.5232], ["N", 0.1667, 0.3333, 0.5232], ["N", 0.3333, 0.6667, 0.5232], ["N", 0.3333, 0.1667, 0.5232], ["N", 0.5, 0.5, 0.5232], ["N", 0.6667, 0.8333, 0.5232], ["N", 0.5, 0.0, 0.5232], ["N", 0.6667, 0.3333, 0.5232], ["N", 0.8333, 0.6667, 0.5232], ["N", 0.8333, 0.1667, 0.5232], ["Ga", 0.0, 0.5, 0.4819], ["Ga", 0.1667, 0.8333, 0.4819], ["Ga", 0.0, 0.0, 0.4819], ["Ga", 0.1667, 0.3333, 0.4819], ["Ga", 0.3333, 0.6667, 0.4819], ["Ga", 0.3333, 0.1667, 0.4819], ["Ga", 0.5, 0.5, 0.4819], ["Ga", 0.6667, 0.8333, 0.4819], ["Ga", 0.5, 0.0, 0.4819], ["Ga", 0.6667, 0.3333, 0.4819], ["Ga", 0.8333, 0.6667, 0.4819], ["Ga", 0.8333, 0.1667, 0.4819], ["N", 0.1667, 0.6667, 0.4684], ["N", 0.3333, 1.0, 0.4684], ["N", 0.1667, 0.1667, 0.4684], ["N", 0.3333, 0.5, 0.4684], ["N", 0.5, 0.8333, 0.4684], ["N", 0.5, 0.3333, 0.4684], ["N", 0.6667, 0.6667, 0.4684], ["N", 0.8333, 1.0, 0.4684], ["N", 0.6667, 0.1667, 0.4684], ["N", 0.8333, 0.5, 0.4684], ["N", 0.0, 0.8333, 0.4684], ["N", 1.0, 0.3333, 0.4684], ["Ga", 0.1667, 0.6667, 0.4272], ["Ga", 0.3333, 1.0, 0.4272], ["Ga", 0.1667, 0.1667, 0.4272], ["Ga", 0.3333, 0.5, 0.4272], ["Ga", 0.5, 0.8333, 0.4272], ["Ga", 0.5, 0.3333, 0.4272], ["Ga", 0.6667, 0.6667, 0.4272], ["Ga", 0.8333, 1.0, 0.4272], ["Ga", 0.6667, 0.1667, 0.4272], ["Ga", 0.8333, 0.5, 0.4272], ["Ga", 0.0, 0.8333, 0.4272], ["Ga", 1.0, 0.3333, 0.4272], ["N", 0.0, 0.5, 0.4137], ["N", 0.1667, 0.8333, 0.4137], ["N", 0.0, 0.0, 0.4137], ["N", 0.1667, 0.3333, 0.4137], ["N", 0.3333, 0.6667, 0.4137], ["N", 0.3333, 0.1667, 0.4137], ["N", 0.5, 0.5, 0.4137], ["N", 0.6667, 0.8333, 0.4137], ["N", 0.5, 0.0, 0.4137], ["N", 0.6667, 0.3333, 0.4137], ["N", 0.8333, 0.6667, 0.4137], ["N", 0.8333, 0.1667, 0.4137], ["Ga", 0.0, 0.5, 0.3724], ["Ga", 0.1667, 0.8333, 0.3724], ["Ga", 0.0, 0.0, 0.3724], ["Ga", 0.1667, 0.3333, 0.3724], ["Ga", 0.3333, 0.6667, 0.3724], ["Ga", 0.3333, 0.1667, 0.3724], ["Ga", 0.5, 0.5, 0.3724], ["Ga", 0.6667, 0.8333, 0.3724], ["Ga", 0.5, 0.0, 0.3724], ["Ga", 0.6667, 0.3333, 0.3724], ["Ga", 0.8333, 0.6667, 0.3724], ["Ga", 0.8333, 0.1667, 0.3724], ["N", 0.1667, 0.6667, 0.359], ["N", 0.3333, 1.0, 0.359], ["N", 0.1667, 0.1667, 0.359], ["N", 0.3333, 0.5, 0.359], ["N", 0.5, 0.8333, 0.359], ["N", 0.5, 0.3333, 0.359], ["N", 0.6667, 0.6667, 0.359], ["N", 0.8333, 1.0, 0.359], ["N", 0.6667, 0.1667, 0.359], ["N", 0.8333, 0.5, 0.359], ["N", 0.0, 0.8333, 0.359], ["N", 1.0, 0.3333, 0.359], ["H", 0.3333, 1.0, 0.3375], ["H", 0.1667, 0.1667, 0.3375], ["H", 0.3333, 0.5, 0.3375], ["H", 0.5, 0.8333, 0.3375], ["H", 0.6667, 0.6667, 0.3375], ["H", 0.6667, 0.1667, 0.3375], ["H", 0.8333, 0.5, 0.3375], ["H", 0.0, 0.8333, 0.3375], ["H", 1.0, 0.3333, 0.3375], ["Ga", 0.0032, 0.5059, 0.0006], ["Ga", 0.1714, 0.8435, 0.9989], ["Ga", 0.0017, 0.0045, 0.0015], ["Ga", 0.1655, 0.3371, 0.9998], ["Ga", 0.3408, 0.6692, 0.9981], ["Ga", 0.3321, 0.1711, 0.0], ["Ga", 0.5099, 0.5061, 0.0016], ["Ga", 0.6709, 0.8394, 0.0014], ["Ga", 0.5002, 0.0028, 0.0016], ["Ga", 0.6695, 0.337, 0.9988], ["Ga", 0.8403, 0.671, 0.0005], ["Ga", 0.8352, 0.171, 0.001], ["N", 0.1733, 0.6747, 0.0116], ["N", 0.3337, 0.0054, 0.0136], ["N", 0.1659, 0.1718, 0.014], ["N", 0.3371, 0.5011, 0.0127], ["N", 0.5027, 0.8358, 0.0144], ["N", 0.5017, 0.3336, 0.0135], ["N", 0.6753, 0.6749, 0.0138], ["N", 0.8368, 0.0057, 0.0143], ["N", 0.6691, 0.1713, 0.0132], ["N", 0.8354, 0.5023, 0.0138], ["N", 0.0037, 0.8382, 0.0136], ["N", 0.0009, 0.3388, 0.0138], ["Ga", 0.1683, 0.6683, 0.0539], ["Ga", 0.3329, 0.0005, 0.0548], ["Ga", 0.1669, 0.1678, 0.055], ["Ga", 0.3337, 0.5003, 0.0543], ["Ga", 0.4999, 0.8331, 0.055], ["Ga", 0.5003, 0.3327, 0.0547], ["Ga", 0.6682, 0.668, 0.0551], ["Ga", 0.8338, 0.0007, 0.0553], ["Ga", 0.6671, 0.1678, 0.0547], ["Ga", 0.8332, 0.4997, 0.0548], ["Ga", 0.0006, 0.8337, 0.0549], ["Ga", 0.0004, 0.3341, 0.055], ["N", 0.0, 0.5, 0.0682], ["N", 0.1667, 0.8333, 0.0682], ["N", 0.0, 0.0, 0.0682], ["N", 0.1667, 0.3333, 0.0682], ["N", 0.3333, 0.6667, 0.0682], ["N", 0.3333, 0.1667, 0.0682], ["N", 0.5, 0.5, 0.0682], ["N", 0.6667, 0.8333, 0.0682], ["N", 0.5, 0.0, 0.0682], ["N", 0.6667, 0.3333, 0.0682], ["N", 0.8333, 0.6667, 0.0682], ["N", 0.8333, 0.1667, 0.0682], ["Ga", 0.0, 0.5, 0.1095], ["Ga", 0.1667, 0.8333, 0.1095], ["Ga", 0.0, 0.0, 0.1095], ["Ga", 0.1667, 0.3333, 0.1095], ["Ga", 0.3333, 0.6667, 0.1095], ["Ga", 0.3333, 0.1667, 0.1095], ["Ga", 0.5, 0.5, 0.1095], ["Ga", 0.6667, 0.8333, 0.1095], ["Ga", 0.5, 0.0, 0.1095], ["Ga", 0.6667, 0.3333, 0.1095], ["Ga", 0.8333, 0.6667, 0.1095], ["Ga", 0.8333, 0.1667, 0.1095], ["N", 0.1667, 0.6667, 0.123], ["N", 0.3333, 1.0, 0.123], ["N", 0.1667, 0.1667, 0.123], ["N", 0.3333, 0.5, 0.123], ["N", 0.5, 0.8333, 0.123], ["N", 0.5, 0.3333, 0.123], ["N", 0.6667, 0.6667, 0.123], ["N", 0.8333, 1.0, 0.123], ["N", 0.6667, 0.1667, 0.123], ["N", 0.8333, 0.5, 0.123], ["N", 0.0, 0.8333, 0.123], ["N", 1.0, 0.3333, 0.123], ["Ga", 0.1667, 0.6667, 0.1642], ["Ga", 0.3333, 1.0, 0.1642], ["Ga", 0.1667, 0.1667, 0.1642], ["Ga", 0.3333, 0.5, 0.1642], ["Ga", 0.5, 0.8333, 0.1642], ["Ga", 0.5, 0.3333, 0.1642], ["Ga", 0.6667, 0.6667, 0.1642], ["Ga", 0.8333, 1.0, 0.1642], ["Ga", 0.6667, 0.1667, 0.1642], ["Ga", 0.8333, 0.5, 0.1642], ["Ga", 0.0, 0.8333, 0.1642], ["Ga", 1.0, 0.3333, 0.1642], ["N", 0.0, 0.5, 0.1777], ["N", 0.1667, 0.8333, 0.1777], ["N", 0.0, 0.0, 0.1777], ["N", 0.1667, 0.3333, 0.1777], ["N", 0.3333, 0.6667, 0.1777], ["N", 0.3333, 0.1667, 0.1777], ["N", 0.5, 0.5, 0.1777], ["N", 0.6667, 0.8333, 0.1777], ["N", 0.5, 0.0, 0.1777], ["N", 0.6667, 0.3333, 0.1777], ["N", 0.8333, 0.6667, 0.1777], ["N", 0.8333, 0.1667, 0.1777], ["Ga", 0.0, 0.5, 0.219], ["Ga", 0.1667, 0.8333, 0.219], ["Ga", 0.0, 0.0, 0.219], ["Ga", 0.1667, 0.3333, 0.219], ["Ga", 0.3333, 0.6667, 0.219], ["Ga", 0.3333, 0.1667, 0.219], ["Ga", 0.5, 0.5, 0.219], ["Ga", 0.6667, 0.8333, 0.219], ["Ga", 0.5, 0.0, 0.219], ["Ga", 0.6667, 0.3333, 0.219], ["Ga", 0.8333, 0.6667, 0.219], ["Ga", 0.8333, 0.1667, 0.219], ["N", 0.1667, 0.6667, 0.2325], ["N", 0.3333, 1.0, 0.2325], ["N", 0.1667, 0.1667, 0.2325], ["N", 0.3333, 0.5, 0.2325], ["N", 0.5, 0.8333, 0.2325], ["N", 0.5, 0.3333, 0.2325], ["N", 0.6667, 0.6667, 0.2325], ["N", 0.8333, 1.0, 0.2325], ["N", 0.6667, 0.1667, 0.2325], ["N", 0.8333, 0.5, 0.2325], ["N", 0.0, 0.8333, 0.2325], ["N", 1.0, 0.3333, 0.2325], ["H", 0.3333, 1.0, 0.254], ["H", 0.1667, 0.1667, 0.254], ["H", 0.3333, 0.5, 0.254], ["H", 0.5, 0.8333, 0.254], ["H", 0.6667, 0.6667, 0.254], ["H", 0.6667, 0.1667, 0.254], ["H", 0.8333, 0.5, 0.254], ["H", 0.0, 0.8333, 0.254], ["H", 1.0, 0.3333, 0.254], ["La", 0.5874, 0.161, 0.9252], ["Al", 0.0727, 0.3653, 0.8491], ["O", 0.7043, 0.0088, 0.8186], ["La", 0.3294, 0.816, 0.6752], ["O", 0.1705, 0.9024, 0.6795], ["O", 0.6224, 0.0466, 0.6802], ["Al", 0.8503, 0.8446, 0.6408], ["Al", 0.5378, 0.4192, 0.6963], ["O", 0.2903, 0.372, 0.7648], ["O", 0.5537, 0.5148, 0.9639], ["O", 0.5228, 0.3223, 0.7628], ["O", 0.3849, 0.4039, 0.6786], ["O", 0.0774, 0.2177, 0.7883], ["La", 0.1269, 0.1067, 0.8233], ["Al", 0.731, 0.5172, 0.8795], ["O", 0.0118, 0.5115, 0.9606], ["Al", 0.8544, 0.3299, 0.6512], ["Al", 0.9065, 0.9117, 0.7478], ["O", 0.5014, 0.7226, 0.8199], ["O", 0.4362, 0.2188, 0.9118], ["O", 0.0864, 0.2227, 0.7231], ["Al", 0.3133, 0.2083, 0.8878], ["Al", 0.1733, 0.4102, 0.7862], ["O", 0.186, 0.1415, 0.6699], ["O", 0.1389, 0.8538, 0.9589], ["O", 0.4548, 0.4773, 0.6294], ["O", 0.589, 0.4473, 0.8573], ["O", 0.8868, 0.2831, 0.8439], ["O", 0.992, 0.0027, 0.9611], ["O", 0.5377, 0.6057, 0.7739], ["O", 0.5216, 0.0754, 0.7321], ["O", 0.8607, 0.177, 0.9612], ["O", 0.5531, 0.7221, 0.6755], ["O", 0.1788, 0.3251, 0.6298], ["Al", 0.7343, 0.1853, 0.8229], ["O", 0.9978, 0.9477, 0.8619], ["Al", 0.9996, 0.8131, 0.6938], ["O", 0.8529, 0.8078, 0.6756], ["O", 0.8293, 0.4567, 0.7446], ["O", 0.5341, 0.8792, 0.7696], ["Al", 0.1449, 0.8818, 0.7809], ["O", 0.3027, 0.7687, 0.7275], ["Al", 0.1304, 0.4325, 0.649], ["O", 0.0069, 0.4533, 0.6291], ["Al", 0.7098, 0.0175, 0.7803], ["O", 0.5509, 0.9132, 0.9166], ["O", 0.0835, 0.0006, 0.7687], ["La", 0.3563, 0.3965, 0.9363], ["Al", 0.001, 0.3125, 0.7107], ["O", 0.3888, 0.6822, 0.9608], ["O", 0.0394, 0.4269, 0.7673], ["O", 0.0812, 0.7053, 0.7664], ["O", 0.7393, 0.3881, 0.6316], ["O", 0.6873, 0.8818, 0.9624], ["Al", 0.9326, 0.796, 0.8403], ["O", 0.0158, 0.952, 0.7161], ["O", 0.2822, 0.6071, 0.775], ["Al", 0.6681, 0.6707, 0.7489], ["Al", 0.5019, 0.291, 0.8367], ["Al", 0.4545, 0.4149, 0.7779], ["O", 0.0465, 0.6781, 0.9111], ["O", 0.3202, 0.9672, 0.7712], ["Al", 0.682, 0.9569, 0.8922], ["O", 0.1493, 0.3519, 0.9608], ["O", 0.3342, 0.1756, 0.8531], ["Al", 0.8573, 0.2891, 0.8819], ["Al", 0.6843, 0.7076, 0.6941], ["O", 0.8521, 0.0028, 0.91], ["Al", 0.3036, 0.2904, 0.6484], ["Al", 0.8592, 0.3255, 0.7587], ["Al", 0.1592, 0.1923, 0.7572], ["O", 0.6798, 0.3534, 0.9596], ["O", 0.7199, 0.8863, 0.6307], ["Al", 0.6605, 0.0038, 0.6473], ["O", 0.6068, 0.2217, 0.8315], ["Al", 0.6605, 0.1853, 0.705], ["O", 0.9478, 0.6058, 0.6695], ["Al", 0.4387, 0.5669, 0.6595], ["Al", 0.151, 0.0207, 0.9452], ["Al", 0.999, 0.3495, 0.9462], ["Al", 0.1643, 0.6124, 0.7488], ["Al", 0.4491, 0.1903, 0.7384], ["O", 0.0033, 0.322, 0.6731], ["O", 0.7897, 0.3495, 0.6849], ["O", 0.7403, 0.8121, 0.7253], ["O", 0.287, 0.5877, 0.6555], ["Al", 0.6967, 0.5152, 0.9468], ["O", 0.206, 0.4269, 0.8241], ["O", 0.5414, 0.2687, 0.705], ["O", 0.6745, 0.5403, 0.9121], ["O", 0.2936, 0.1626, 0.962], ["Al", 0.1494, 0.1189, 0.7056], ["O", 0.0172, 0.9726, 0.6289], ["Al", 0.1813, 0.0003, 0.6472], ["O", 0.0866, 0.5072, 0.8678], ["O", 0.7079, 0.1253, 0.8856], ["Al", 0.6725, 0.8454, 0.8327], ["O", 0.7869, 0.7876, 0.825], ["O", 0.6389, 0.8264, 0.8686], ["O", 0.6621, 0.5429, 0.6726], ["O", 0.8199, 0.6829, 0.626], ["O", 0.4944, 0.9885, 0.9635], ["O", 0.0635, 0.2104, 0.8647], ["O", 0.1514, 0.0905, 0.9102], ["O", 0.2052, 0.8679, 0.6296], ["Al", 0.4574, 0.706, 0.7845], ["La", 0.4325, 0.5312, 0.8499], ["Al", 0.7919, 0.5494, 0.6509], ["O", 0.8587, 0.6499, 0.9612], ["Al", 0.9924, 0.5797, 0.8811], ["O", 0.0777, 0.8643, 0.8158], ["O", 0.595, 0.5557, 0.7206], ["O", 0.067, 0.5034, 0.7157], ["O", 0.797, 0.1656, 0.6321], ["O", 0.28, 0.1653, 0.7313], ["Al", 0.9117, 0.6331, 0.7533], ["Al", 0.8483, 0.0163, 0.9473], ["Al", 0.515, 0.8488, 0.9501], ["O", 0.9418, 0.6768, 0.7176], ["O", 0.8351, 0.728, 0.7641], ["O", 0.3298, 0.3788, 0.8903], ["O", 0.9609, 0.3116, 0.9117], ["O", 0.8162, 0.4214, 0.8878], ["O", 0.8948, 0.6469, 0.8618], ["O", 0.4977, 0.9429, 0.6306], ["Al", 0.4139, 0.9147, 0.7499], ["O", 0.3251, 0.1619, 0.6291], ["O", 0.4328, 0.3713, 0.8138], ["Al", 0.9147, 0.5141, 0.7031], ["Al", 0.0206, 0.6734, 0.9459], ["Al", 0.0052, 0.0629, 0.8873], ["O", 0.8333, 0.9922, 0.7661], ["O", 0.8276, 0.2285, 0.7263], ["O", 0.7582, 0.2005, 0.7844]]}, "structure_after_r2scan": {"lattice_angstrom": [[9.567, 5.524, 0.0], [-9.567, 5.524, 0.0], [0.0, 0.0, 47.44]], "sites_fractional": [["Ga", 0.0003, 0.4916, 0.5911], ["Ga", 0.17, 0.8323, 0.5921], ["Ga", 0.0022, 0.9946, 0.5908], ["Ga", 0.1636, 0.3253, 0.5903], ["Ga", 0.3373, 0.6612, 0.5865], ["Ga", 0.3335, 0.1615, 0.5921], ["Ga", 0.4996, 0.5055, 0.5914], ["Ga", 0.6666, 0.8317, 0.5924], ["Ga", 0.4952, 0.9923, 0.593], ["Ga", 0.6707, 0.334, 0.593], ["Ga", 0.8352, 0.6652, 0.5879], ["Ga", 0.8283, 0.164, 0.5939], ["N", 0.1681, 0.662, 0.5789], ["N", 0.3366, 0.9994, 0.5776], ["N", 0.1672, 0.1617, 0.5777], ["N", 0.3265, 0.4912, 0.5761], ["N", 0.5019, 0.8291, 0.5774], ["N", 0.5015, 0.3351, 0.5803], ["N", 0.668, 0.6687, 0.5768], ["N", 0.8351, 0.0004, 0.579], ["N", 0.6627, 0.1636, 0.5789], ["N", 0.8374, 0.498, 0.5774], ["N", 0.0037, 0.8305, 0.5765], ["N", 0.9963, 0.323, 0.5775], ["Ga", 0.1657, 0.6664, 0.5368], ["Ga", 0.3344, 0.0004, 0.537], ["Ga", 0.1668, 0.1658, 0.5367], ["Ga", 0.3324, 0.498, 0.5356], ["Ga", 0.5017, 0.8343, 0.5362], ["Ga", 0.5005, 0.3334, 0.5379], ["Ga", 0.6665, 0.6676, 0.5363], ["Ga", 0.8339, 0.001, 0.5375], ["Ga", 0.6662, 0.1664, 0.5377], ["Ga", 0.8336, 0.4992, 0.5365], ["Ga", 0.001, 0.8335, 0.5362], ["Ga", 0.9989, 0.3309, 0.5368], ["N", 0.0, 0.5, 0.5232], ["N", 0.1667, 0.8333, 0.5232], ["N", 0.0, 0.0, 0.5232], ["N", 0.1667, 0.3333, 0.5232], ["N", 0.3333, 0.6667, 0.5232], ["N", 0.3333, 0.1667, 0.5232], ["N", 0.5, 0.5, 0.5232], ["N", 0.6667, 0.8333, 0.5232], ["N", 0.5, 0.0, 0.5232], ["N", 0.6667, 0.3333, 0.5232], ["N", 0.8333, 0.6667, 0.5232], ["N", 0.8333, 0.1667, 0.5232], ["Ga", 0.0, 0.5, 0.4819], ["Ga", 0.1667, 0.8333, 0.4819], ["Ga", 0.0, 0.0, 0.4819], ["Ga", 0.1667, 0.3333, 0.4819], ["Ga", 0.3333, 0.6667, 0.4819], ["Ga", 0.3333, 0.1667, 0.4819], ["Ga", 0.5, 0.5, 0.4819], ["Ga", 0.6667, 0.8333, 0.4819], ["Ga", 0.5, 0.0, 0.4819], ["Ga", 0.6667, 0.3333, 0.4819], ["Ga", 0.8333, 0.6667, 0.4819], ["Ga", 0.8333, 0.1667, 0.4819], ["N", 0.1667, 0.6667, 0.4684], ["N", 0.3333, 1.0, 0.4684], ["N", 0.1667, 0.1667, 0.4684], ["N", 0.3333, 0.5, 0.4684], ["N", 0.5, 0.8333, 0.4684], ["N", 0.5, 0.3333, 0.4684], ["N", 0.6667, 0.6667, 0.4684], ["N", 0.8333, 1.0, 0.4684], ["N", 0.6667, 0.1667, 0.4684], ["N", 0.8333, 0.5, 0.4684], ["N", 0.0, 0.8333, 0.4684], ["N", 1.0, 0.3333, 0.4684], ["Ga", 0.1667, 0.6667, 0.4272], ["Ga", 0.3333, 1.0, 0.4272], ["Ga", 0.1667, 0.1667, 0.4272], ["Ga", 0.3333, 0.5, 0.4272], ["Ga", 0.5, 0.8333, 0.4272], ["Ga", 0.5, 0.3333, 0.4272], ["Ga", 0.6667, 0.6667, 0.4272], ["Ga", 0.8333, 1.0, 0.4272], ["Ga", 0.6667, 0.1667, 0.4272], ["Ga", 0.8333, 0.5, 0.4272], ["Ga", 0.0, 0.8333, 0.4272], ["Ga", 1.0, 0.3333, 0.4272], ["N", 0.0, 0.5, 0.4137], ["N", 0.1667, 0.8333, 0.4137], ["N", 0.0, 0.0, 0.4137], ["N", 0.1667, 0.3333, 0.4137], ["N", 0.3333, 0.6667, 0.4137], ["N", 0.3333, 0.1667, 0.4137], ["N", 0.5, 0.5, 0.4137], ["N", 0.6667, 0.8333, 0.4137], ["N", 0.5, 0.0, 0.4137], ["N", 0.6667, 0.3333, 0.4137], ["N", 0.8333, 0.6667, 0.4137], ["N", 0.8333, 0.1667, 0.4137], ["Ga", 0.0, 0.5, 0.3724], ["Ga", 0.1667, 0.8333, 0.3724], ["Ga", 0.0, 0.0, 0.3724], ["Ga", 0.1667, 0.3333, 0.3724], ["Ga", 0.3333, 0.6667, 0.3724], ["Ga", 0.3333, 0.1667, 0.3724], ["Ga", 0.5, 0.5, 0.3724], ["Ga", 0.6667, 0.8333, 0.3724], ["Ga", 0.5, 0.0, 0.3724], ["Ga", 0.6667, 0.3333, 0.3724], ["Ga", 0.8333, 0.6667, 0.3724], ["Ga", 0.8333, 0.1667, 0.3724], ["N", 0.1667, 0.6667, 0.359], ["N", 0.3333, 1.0, 0.359], ["N", 0.1667, 0.1667, 0.359], ["N", 0.3333, 0.5, 0.359], ["N", 0.5, 0.8333, 0.359], ["N", 0.5, 0.3333, 0.359], ["N", 0.6667, 0.6667, 0.359], ["N", 0.8333, 1.0, 0.359], ["N", 0.6667, 0.1667, 0.359], ["N", 0.8333, 0.5, 0.359], ["N", 0.0, 0.8333, 0.359], ["N", 1.0, 0.3333, 0.359], ["H", 0.3333, 1.0, 0.3375], ["H", 0.1667, 0.1667, 0.3375], ["H", 0.3333, 0.5, 0.3375], ["H", 0.5, 0.8333, 0.3375], ["H", 0.6667, 0.6667, 0.3375], ["H", 0.6667, 0.1667, 0.3375], ["H", 0.8333, 0.5, 0.3375], ["H", 0.0, 0.8333, 0.3375], ["H", 1.0, 0.3333, 0.3375], ["Ga", 0.9989, 0.5018, 0.0008], ["Ga", 0.1673, 0.8393, 0.9986], ["Ga", 0.9979, 0.0021, 0.0011], ["Ga", 0.1631, 0.3355, 0.9995], ["Ga", 0.3364, 0.6677, 0.9987], ["Ga", 0.3267, 0.1663, 0.9998], ["Ga", 0.5049, 0.5039, 0.0016], ["Ga", 0.667, 0.8369, 0.0015], ["Ga", 0.4983, 0.0021, 0.0018], ["Ga", 0.665, 0.334, 0.9987], ["Ga", 0.8363, 0.6683, 0.0002], ["Ga", 0.8322, 0.1675, 0.0017], ["N", 0.1683, 0.6716, 0.012], ["N", 0.3298, 0.0017, 0.0135], ["N", 0.1621, 0.1696, 0.014], ["N", 0.3337, 0.4997, 0.013], ["N", 0.5002, 0.8347, 0.0147], ["N", 0.497, 0.3307, 0.0134], ["N", 0.6722, 0.6725, 0.0138], ["N", 0.8336, 0.0022, 0.0147], ["N", 0.667, 0.1704, 0.0136], ["N", 0.8317, 0.5001, 0.0138], ["N", 0.0004, 0.8357, 0.0134], ["N", 0.9988, 0.3365, 0.0141], ["Ga", 0.1676, 0.668, 0.0539], ["Ga", 0.3323, 0.0, 0.0546], ["Ga", 0.1663, 0.1676, 0.0547], ["Ga", 0.3331, 0.4999, 0.0543], ["Ga", 0.4998, 0.8331, 0.055], ["Ga", 0.4996, 0.3322, 0.0544], ["Ga", 0.668, 0.6678, 0.0549], ["Ga", 0.8335, 0.0002, 0.0553], ["Ga", 0.6668, 0.1678, 0.0547], ["Ga", 0.8327, 0.4995, 0.0547], ["Ga", 0.0001, 0.8334, 0.0546], ["Ga", 0.0004, 0.334, 0.0549], ["N", 0.0, 0.5, 0.0682], ["N", 0.1667, 0.8333, 0.0682], ["N", 0.0, 0.0, 0.0682], ["N", 0.1667, 0.3333, 0.0682], ["N", 0.3333, 0.6667, 0.0682], ["N", 0.3333, 0.1667, 0.0682], ["N", 0.5, 0.5, 0.0682], ["N", 0.6667, 0.8333, 0.0682], ["N", 0.5, 0.0, 0.0682], ["N", 0.6667, 0.3333, 0.0682], ["N", 0.8333, 0.6667, 0.0682], ["N", 0.8333, 0.1667, 0.0682], ["Ga", 0.0, 0.5, 0.1095], ["Ga", 0.1667, 0.8333, 0.1095], ["Ga", 0.0, 0.0, 0.1095], ["Ga", 0.1667, 0.3333, 0.1095], ["Ga", 0.3333, 0.6667, 0.1095], ["Ga", 0.3333, 0.1667, 0.1095], ["Ga", 0.5, 0.5, 0.1095], ["Ga", 0.6667, 0.8333, 0.1095], ["Ga", 0.5, 0.0, 0.1095], ["Ga", 0.6667, 0.3333, 0.1095], ["Ga", 0.8333, 0.6667, 0.1095], ["Ga", 0.8333, 0.1667, 0.1095], ["N", 0.1667, 0.6667, 0.123], ["N", 0.3333, 1.0, 0.123], ["N", 0.1667, 0.1667, 0.123], ["N", 0.3333, 0.5, 0.123], ["N", 0.5, 0.8333, 0.123], ["N", 0.5, 0.3333, 0.123], ["N", 0.6667, 0.6667, 0.123], ["N", 0.8333, 1.0, 0.123], ["N", 0.6667, 0.1667, 0.123], ["N", 0.8333, 0.5, 0.123], ["N", 0.0, 0.8333, 0.123], ["N", 1.0, 0.3333, 0.123], ["Ga", 0.1667, 0.6667, 0.1642], ["Ga", 0.3333, 1.0, 0.1642], ["Ga", 0.1667, 0.1667, 0.1642], ["Ga", 0.3333, 0.5, 0.1642], ["Ga", 0.5, 0.8333, 0.1642], ["Ga", 0.5, 0.3333, 0.1642], ["Ga", 0.6667, 0.6667, 0.1642], ["Ga", 0.8333, 1.0, 0.1642], ["Ga", 0.6667, 0.1667, 0.1642], ["Ga", 0.8333, 0.5, 0.1642], ["Ga", 0.0, 0.8333, 0.1642], ["Ga", 1.0, 0.3333, 0.1642], ["N", 0.0, 0.5, 0.1777], ["N", 0.1667, 0.8333, 0.1777], ["N", 0.0, 0.0, 0.1777], ["N", 0.1667, 0.3333, 0.1777], ["N", 0.3333, 0.6667, 0.1777], ["N", 0.3333, 0.1667, 0.1777], ["N", 0.5, 0.5, 0.1777], ["N", 0.6667, 0.8333, 0.1777], ["N", 0.5, 0.0, 0.1777], ["N", 0.6667, 0.3333, 0.1777], ["N", 0.8333, 0.6667, 0.1777], ["N", 0.8333, 0.1667, 0.1777], ["Ga", 0.0, 0.5, 0.219], ["Ga", 0.1667, 0.8333, 0.219], ["Ga", 0.0, 0.0, 0.219], ["Ga", 0.1667, 0.3333, 0.219], ["Ga", 0.3333, 0.6667, 0.219], ["Ga", 0.3333, 0.1667, 0.219], ["Ga", 0.5, 0.5, 0.219], ["Ga", 0.6667, 0.8333, 0.219], ["Ga", 0.5, 0.0, 0.219], ["Ga", 0.6667, 0.3333, 0.219], ["Ga", 0.8333, 0.6667, 0.219], ["Ga", 0.8333, 0.1667, 0.219], ["N", 0.1667, 0.6667, 0.2325], ["N", 0.3333, 1.0, 0.2325], ["N", 0.1667, 0.1667, 0.2325], ["N", 0.3333, 0.5, 0.2325], ["N", 0.5, 0.8333, 0.2325], ["N", 0.5, 0.3333, 0.2325], ["N", 0.6667, 0.6667, 0.2325], ["N", 0.8333, 1.0, 0.2325], ["N", 0.6667, 0.1667, 0.2325], ["N", 0.8333, 0.5, 0.2325], ["N", 0.0, 0.8333, 0.2325], ["N", 1.0, 0.3333, 0.2325], ["H", 0.3333, 1.0, 0.254], ["H", 0.1667, 0.1667, 0.254], ["H", 0.3333, 0.5, 0.254], ["H", 0.5, 0.8333, 0.254], ["H", 0.6667, 0.6667, 0.254], ["H", 0.6667, 0.1667, 0.254], ["H", 0.8333, 0.5, 0.254], ["H", 0.0, 0.8333, 0.254], ["H", 1.0, 0.3333, 0.254], ["La", 0.5803, 0.1538, 0.9235], ["Al", 0.042, 0.3322, 0.8476], ["O", 0.674, 0.9778, 0.8194], ["La", 0.3385, 0.8045, 0.6808], ["O", 0.1406, 0.8696, 0.6802], ["O", 0.5941, 0.0091, 0.6815], ["Al", 0.8346, 0.8309, 0.6417], ["Al", 0.5169, 0.398, 0.6936], ["O", 0.2607, 0.342, 0.7656], ["O", 0.5447, 0.5133, 0.9641], ["O", 0.5004, 0.3034, 0.7616], ["O", 0.373, 0.3894, 0.6725], ["O", 0.0498, 0.1903, 0.7902], ["La", 0.0947, 0.0675, 0.8236], ["Al", 0.6974, 0.4843, 0.8804], ["O", 0.0032, 0.5017, 0.961], ["Al", 0.8431, 0.334, 0.6522], ["Al", 0.875, 0.8772, 0.7504], ["O", 0.4673, 0.6957, 0.8202], ["O", 0.413, 0.1981, 0.9117], ["O", 0.0583, 0.192, 0.7247], ["Al", 0.2885, 0.1823, 0.8875], ["Al", 0.1453, 0.3831, 0.7869], ["O", 0.1513, 0.1075, 0.6727], ["O", 0.1291, 0.8414, 0.9586], ["O", 0.4801, 0.5721, 0.6243], ["O", 0.5555, 0.4071, 0.8586], ["O", 0.8584, 0.2545, 0.8423], ["O", 0.9811, 0.9925, 0.961], ["O", 0.5071, 0.5771, 0.7739], ["O", 0.488, 0.0484, 0.7324], ["O", 0.8578, 0.1689, 0.9627], ["O", 0.5266, 0.7052, 0.6789], ["O", 0.177, 0.3238, 0.6301], ["Al", 0.7028, 0.1537, 0.8232], ["O", 0.9588, 0.9133, 0.862], ["Al", 0.9767, 0.7938, 0.6963], ["O", 0.8339, 0.786, 0.6764], ["O", 0.7992, 0.4202, 0.7431], ["O", 0.506, 0.852, 0.7699], ["Al", 0.1082, 0.842, 0.7825], ["O", 0.2779, 0.7446, 0.729], ["Al", 0.115, 0.4223, 0.65], ["O", 0.9969, 0.4371, 0.6277], ["Al", 0.68, 0.9861, 0.7814], ["O", 0.5354, 0.9049, 0.9169], ["O", 0.054, 0.9687, 0.771], ["La", 0.3528, 0.3766, 0.9352], ["Al", 0.9763, 0.283, 0.7112], ["O", 0.3764, 0.6842, 0.9615], ["O", 0.0088, 0.3973, 0.7689], ["O", 0.0463, 0.672, 0.7652], ["O", 0.7166, 0.3724, 0.6307], ["O", 0.6779, 0.8764, 0.9627], ["Al", 0.8908, 0.7585, 0.8412], ["O", 0.9881, 0.9211, 0.7194], ["O", 0.2536, 0.5776, 0.7749], ["Al", 0.6351, 0.6369, 0.7484], ["Al", 0.4702, 0.2572, 0.8365], ["Al", 0.4261, 0.3869, 0.7781], ["O", 0.0281, 0.6576, 0.9109], ["O", 0.2849, 0.9239, 0.7755], ["Al", 0.6625, 0.9402, 0.8921], ["O", 0.1468, 0.3471, 0.9606], ["O", 0.3032, 0.1422, 0.853], ["Al", 0.848, 0.2761, 0.8818], ["Al", 0.661, 0.6868, 0.6945], ["O", 0.8313, 0.983, 0.9102], ["Al", 0.2557, 0.2494, 0.6514], ["Al", 0.8312, 0.2925, 0.7593], ["Al", 0.1294, 0.1618, 0.7593], ["O", 0.6667, 0.3469, 0.9597], ["O", 0.7105, 0.8799, 0.6317], ["Al", 0.6505, 0.9984, 0.6472], ["O", 0.5716, 0.1859, 0.8305], ["Al", 0.636, 0.1492, 0.7059], ["O", 0.9083, 0.5292, 0.6671], ["Al", 0.4208, 0.5629, 0.6581], ["Al", 0.1372, 0.0059, 0.9449], ["Al", 0.9922, 0.3391, 0.9467], ["Al", 0.134, 0.5812, 0.7495], ["Al", 0.4273, 0.1754, 0.7366], ["O", 0.9906, 0.3069, 0.6737], ["O", 0.7566, 0.3026, 0.6863], ["O", 0.7139, 0.7844, 0.7264], ["O", 0.2658, 0.5771, 0.6584], ["Al", 0.6848, 0.5085, 0.947], ["O", 0.1814, 0.4101, 0.8244], ["O", 0.5076, 0.242, 0.7029], ["O", 0.6446, 0.5177, 0.9126], ["O", 0.2779, 0.147, 0.9623], ["Al", 0.1195, 0.0865, 0.7085], ["O", 0.0014, 0.958, 0.6296], ["Al", 0.1586, 0.9704, 0.6483], ["O", 0.0328, 0.4551, 0.87], ["O", 0.6958, 0.1099, 0.8848], ["Al", 0.6378, 0.8143, 0.8337], ["O", 0.7371, 0.7366, 0.8272], ["O", 0.6091, 0.8034, 0.8696], ["O", 0.6446, 0.5273, 0.6715], ["O", 0.8139, 0.6733, 0.6263], ["O", 0.4957, 0.9922, 0.9639], ["O", 0.0358, 0.1813, 0.8641], ["O", 0.1281, 0.064, 0.9093], ["O", 0.1893, 0.8516, 0.6293], ["Al", 0.428, 0.6784, 0.7847], ["La", 0.4085, 0.5036, 0.8494], ["Al", 0.7711, 0.5318, 0.6496], ["O", 0.8492, 0.6418, 0.9608], ["Al", 0.9593, 0.5515, 0.8824], ["O", 0.0332, 0.8198, 0.8166], ["O", 0.5638, 0.5277, 0.7191], ["O", 0.038, 0.471, 0.7172], ["O", 0.7864, 0.1621, 0.6331], ["O", 0.251, 0.1328, 0.7333], ["Al", 0.8783, 0.597, 0.7514], ["Al", 0.8382, 0.0087, 0.9472], ["Al", 0.5061, 0.8469, 0.9506], ["O", 0.9074, 0.6387, 0.7149], ["O", 0.8023, 0.6897, 0.7635], ["O", 0.3037, 0.352, 0.8899], ["O", 0.936, 0.2865, 0.9137], ["O", 0.7841, 0.3919, 0.8906], ["O", 0.8597, 0.613, 0.863], ["O", 0.4931, 0.9441, 0.6296], ["Al", 0.3837, 0.8899, 0.7524], ["O", 0.2987, 0.1434, 0.6306], ["O", 0.4055, 0.3413, 0.8138], ["Al", 0.8803, 0.4706, 0.7037], ["Al", 0.0104, 0.6609, 0.9458], ["Al", 0.979, 0.0354, 0.887], ["O", 0.8027, 0.9549, 0.7693], ["O", 0.8028, 0.1924, 0.7275], ["O", 0.7265, 0.1675, 0.7845]]}, "definitions": "The barrier for holes is the channel's valence edge less the insulator's, and that for electrons is the insulator's conduction edge less the channel's. By our own rule, the glass's valence edge passes over one filled level for every 20 anions, which in oxides usually puts it 0.2 to 0.7 eV under the highest, and with nitrogen can put it further. Its conduction edge passes over up to as many empty levels that are spread over fewer than ten atoms.", "run_times": ["r²SCAN and HSE06 on the channel's crystal (4 atoms): 11 s on 16 vCPUs (Intel Xeon).", "melt, quench and vibrations of the glass with PET-MAD, 6 runs (120 atoms): 2,777 to 2,895 s each on 4 vCPUs (AMD EPYC).", "r²SCAN relaxation of the glass in the DFT code, 6 runs (120 atoms): 106 to 367 s each on 16 vCPUs (AMD EPYC, Intel Xeon).", "levels of the glass in the DFT code, once with HSE06 and twice with dielectric-dependent PBE0, 6 runs (120 atoms): 172 to 497 s each on 16 vCPUs (AMD EPYC, Intel Xeon).", "melt and quench of the insulator on the channel with PET-MAD, 10 runs (302 atoms): 1,543 to 2,186 s each on 16 vCPUs (AMD EPYC).", "r²SCAN relaxation of the stack in the DFT code, 10 runs (392 atoms): 462 to 1,140 s each on 16 vCPUs (AMD EPYC, Intel Xeon)."]}